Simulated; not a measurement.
{"series": "A molecule parts over two of the surface's atoms (the etchant: HBr; the proton's relay: none; the atoms to which its halves are drawn: a cation and OH)", "what_changes": "the surface and its site", "about": "These values are gathered from the members' own records, and the series may have further members that aren't given here. A pair of members is compared in the methods that have both. The methods disagree on it if two put it in opposite orders, each by more than any stated margin, and it's otherwise too close to tell if one is within that margin. Signs are counted likewise. A percentage is null where the mean size is within the margin. Agreement between methods doesn't show that they're right.", "quantities": [{"quantity": "the barrier from the lowest earlier minimum on the surface to the saddle, in eV", "methods_and_checks": ["Plane-wave PAW DFT on slabs in VASP 6.6.1, with no zero-point terms. A learned potential proposed the structures, r²SCAN+rVV10 converged them, and any other method is a single point on those. This sort of step hasn't been checked against measurements. Where 17 saddles from the same search were set against experiments, mostly for small molecules on silicon and metals, r²SCAN+rVV10's energy from the gas was off by 0.38 eV on average (70% of their mean size), and too low in 16. These checks, and any counts of repeated searches, are from calculations in our DFT code, another code. The quickest 26 of 28 steps that were searched afresh in both codes had the same sort of outcome, though in one a search found only a part of the path. Their r²SCAN+rVV10 barriers and other energies differed by a mean 0.018 eV (under 2%), and by at most 0.05 eV but for two reaction energies (0.13 and 0.28 eV), whose searches probably found different products. The other 2 weren't compared. RPBE has no dispersion term, so can put a state that dispersion binds, as it does a large adsorbed molecule, far too high. The methods' agreement is therefore also counted without it."], "members": [{"member": "AlN(0001), with OH on three in four of the top Al atoms and H₂O on the rest; Al and OH", "note": "Its own record lists a doubt. Its path starts with one bond already parted, for which no saddle was located. Its saddle is very loose, or another motion's. In its adsorbed complex a proton is shared or has passed to a base.", "r²SCAN+rVV10": 0.49, "HSE06-D3(BJ)": 0.47, "rev-vdW-DF2": 0.47, "RPBE": 0.7}, {"member": "AlN(10-10), with one OH on each top Al and one H on each top N; Al and OH", "note": "Its own record lists a doubt. Its path starts with one bond already parted, for which no saddle was located.", "r²SCAN+rVV10": 0.81, "HSE06-D3(BJ)": 0.73, "rev-vdW-DF2": 0.74, "RPBE": 0.85}, {"member": "GaN(10-10), with one OH on each top Ga and one H on each top N; Ga and OH", "note": "Its own record lists a doubt. Its path starts with one bond already parted, for which no saddle was located.", "r²SCAN+rVV10": 0.33, "HSE06-D3(BJ)": 0.32, "rev-vdW-DF2": 0.3, "RPBE": 0.38}, {"member": "amorphous Ta₂O₅ with 4.7 OH per nm²; Ta and OH", "note": "Only a later part of the step has a saddle."}, {"member": "hydroxylated MgO(111), with 13.1 bridging OH per nm²; Mg and OH", "note": "No saddle was found, and the barrier is unknown."}, {"member": "hydroxylated bixbyite In₂O₃(111), with 3.4 bridging OH per nm²; In and OH", "note": "A path with no barrier was found."}, {"member": "hydroxylated monoclinic ZrO₂(-111), with 2.3 terminal OH, 2.3 bridging OH and 2.3 H₂O per nm²; Zr and OH", "note": "A path with no barrier was found."}, {"member": "hydroxylated monoclinic ZrO₂(001), with 7.5 bridging OH per nm²; Zr and OH", "note": "A path with no barrier was found."}, {"member": "hydroxylated rutile SnO₂(110), with 4.7 terminal OH and 4.7 bridging OH per nm²; Sn and OH", "note": "Only a later part of the step has a saddle. "}, {"member": "hydroxylated wurtzite ZnO(0001), with 5.6 bridging OH per nm²; Zn and OH", "note": "A path with no barrier was found."}, {"member": "hydroxylated wurtzite ZnO(10-10), with 3.0 terminal OH, 3.0 bridging OH and 3.0 H₂O per nm²; Zn and OH", "note": "A path with no barrier was found."}, {"member": "hydroxylated α-Al₂O₃(0001), with 5.1 terminal OH and 5.1 bridging OH per nm²; Al and OH", "note": "Its own record lists a doubt. Its path starts with one bond already parted, for which no saddle was located.", "r²SCAN+rVV10": 0.1, "HSE06-D3(BJ)": 0.1, "rev-vdW-DF2": 0.08, "RPBE": 0.15}, {"member": "hydroxylated β-Ga₂O₃(010), with 5.8 terminal OH and 5.8 bridging OH per nm²; Ga and OH", "note": "Only a later part of the step has a saddle."}], "agreement": {"margin": 0.03, "all methods but RPBE": {"on_each_member's_sign": {"agree": 4, "disagree": 0}, "on_each_pair's_order": {"agree": 6, "disagree": 0}}, "all methods": {"on_each_member's_sign": {"agree": 4, "disagree": 0}, "on_each_pair's_order": {"agree": 6, "disagree": 0}}, "HSE06-D3(BJ) against r²SCAN+rVV10": {"on_each_member's_sign": {"agree": 4, "disagree": 0}, "on_each_pair's_order": {"agree": 6, "disagree": 0}, "mean_difference": -0.0275, "mean_absolute_difference_as_percent_of_the_mean_size": 6.4, "mean_absolute_difference_in_changes_between_members_as_percent_of_their_mean_size": 10.9}, "rev-vdW-DF2 against r²SCAN+rVV10": {"on_each_member's_sign": {"agree": 4, "disagree": 0}, "on_each_pair's_order": {"agree": 6, "disagree": 0}, "mean_difference": -0.035, "mean_absolute_difference_as_percent_of_the_mean_size": 8.1, "mean_absolute_difference_in_changes_between_members_as_percent_of_their_mean_size": 7.0}, "RPBE against r²SCAN+rVV10": {"on_each_member's_sign": {"agree": 4, "disagree": 0}, "on_each_pair's_order": {"agree": 6, "disagree": 0}, "mean_difference": 0.0875, "mean_absolute_difference_as_percent_of_the_mean_size": 20.2, "mean_absolute_difference_in_changes_between_members_as_percent_of_their_mean_size": 22.3}}}, {"quantity": "the largest rise on the whole way from the reactants to the products, any desorption included, in eV", "methods_and_checks": ["Plane-wave PAW DFT on slabs in VASP 6.6.1, with no zero-point terms. A learned potential proposed the structures, r²SCAN+rVV10 converged them, and any other method is a single point on those. This sort of step hasn't been checked against measurements. Where 17 saddles from the same search were set against experiments, mostly for small molecules on silicon and metals, r²SCAN+rVV10's energy from the gas was off by 0.38 eV on average (70% of their mean size), and too low in 16. These checks, and any counts of repeated searches, are from calculations in our DFT code, another code. The quickest 26 of 28 steps that were searched afresh in both codes had the same sort of outcome, though in one a search found only a part of the path. Their r²SCAN+rVV10 barriers and other energies differed by a mean 0.018 eV (under 2%), and by at most 0.05 eV but for two reaction energies (0.13 and 0.28 eV), whose searches probably found different products. The other 2 weren't compared. RPBE has no dispersion term, so can put a state that dispersion binds, as it does a large adsorbed molecule, far too high. The methods' agreement is therefore also counted without it."], "members": [{"member": "AlN(0001), with OH on three in four of the top Al atoms and H₂O on the rest; Al and OH", "note": "Its own record lists a doubt. Its path starts with one bond already parted, for which no saddle was located. In its adsorbed complex a proton is shared or has passed to a base. Once what leaves is taken away, Br133 moves by 2.8 Å and bonds to Al88. No path with both motions was calculated, and one may rise higher.", "r²SCAN+rVV10": 0.73, "HSE06-D3(BJ)": 0.58, "rev-vdW-DF2": 0.66, "RPBE": 0.89}, {"member": "AlN(10-10), with one OH on each top Al and one H on each top N; Al and OH", "note": "Its own record lists a doubt. Its path starts with one bond already parted, for which no saddle was located.", "r²SCAN+rVV10": 0.81, "HSE06-D3(BJ)": 0.73, "rev-vdW-DF2": 0.74, "RPBE": 0.85}, {"member": "GaN(10-10), with one OH on each top Ga and one H on each top N; Ga and OH", "note": "Its own record lists a doubt. Its path starts with one bond already parted, for which no saddle was located.", "r²SCAN+rVV10": 0.74, "HSE06-D3(BJ)": 0.66, "rev-vdW-DF2": 0.64, "RPBE": 0.38}, {"member": "amorphous Ta₂O₅ with 4.7 OH per nm²; Ta and OH", "note": "Only a later part of the step has a saddle."}, {"member": "hydroxylated MgO(111), with 13.1 bridging OH per nm²; Mg and OH", "note": "No saddle was found, and the barrier is unknown."}, {"member": "hydroxylated bixbyite In₂O₃(111), with 3.4 bridging OH per nm²; In and OH", "note": "No saddle was found. In r²SCAN+rVV10 its surface after the step lies 0.46 eV above the lowest product found, so a better way to the gas may need up to that much less.", "r²SCAN+rVV10": 1.05, "HSE06-D3(BJ)": 0.97, "rev-vdW-DF2": 0.9, "RPBE": 0.55}, {"member": "hydroxylated monoclinic ZrO₂(-111), with 2.3 terminal OH, 2.3 bridging OH and 2.3 H₂O per nm²; Zr and OH", "note": "No saddle was found.", "r²SCAN+rVV10": 1.19, "HSE06-D3(BJ)": 1.09, "rev-vdW-DF2": 1.05, "RPBE": 0.4}, {"member": "hydroxylated monoclinic ZrO₂(001), with 7.5 bridging OH per nm²; Zr and OH", "note": "No saddle was found.", "r²SCAN+rVV10": 1.28, "HSE06-D3(BJ)": 1.18, "rev-vdW-DF2": 1.1, "RPBE": 0.39}, {"member": "hydroxylated rutile SnO₂(110), with 4.7 terminal OH and 4.7 bridging OH per nm²; Sn and OH", "note": "Only a later part of the step has a saddle. "}, {"member": "hydroxylated wurtzite ZnO(0001), with 5.6 bridging OH per nm²; Zn and OH", "note": "No saddle was found. Its own record lists a doubt. In r²SCAN+rVV10 its surface after the step lies 0.20 eV above the lowest product found, so a better way to the gas may need up to that much less.", "r²SCAN+rVV10": 1.18, "HSE06-D3(BJ)": 1.09, "rev-vdW-DF2": 1.04, "RPBE": 0.61}, {"member": "hydroxylated wurtzite ZnO(10-10), with 3.0 terminal OH, 3.0 bridging OH and 3.0 H₂O per nm²; Zn and OH", "note": "No saddle was found.", "r²SCAN+rVV10": 0.56, "HSE06-D3(BJ)": 0.47, "rev-vdW-DF2": 0.44, "RPBE": 0.05}, {"member": "hydroxylated α-Al₂O₃(0001), with 5.1 terminal OH and 5.1 bridging OH per nm²; Al and OH", "note": "Its own record lists a doubt. Its path starts with one bond already parted, for which no saddle was located. In r²SCAN+rVV10 its surface after the step lies 0.36 eV above the lowest product found, so a better way to the gas may need up to that much less.", "r²SCAN+rVV10": 1.04, "HSE06-D3(BJ)": 0.9, "rev-vdW-DF2": 0.93, "RPBE": 0.43}, {"member": "hydroxylated β-Ga₂O₃(010), with 5.8 terminal OH and 5.8 bridging OH per nm²; Ga and OH", "note": "Only a later part of the step has a saddle."}], "agreement": {"margin": 0.03, "all methods but RPBE": {"on_each_member's_sign": {"agree": 9, "disagree": 0}, "on_each_pair's_order": {"agree": 33, "disagree": 0, "too_close_to_tell": 3}}, "all methods": {"on_each_member's_sign": {"agree": 9, "disagree": 0}, "on_each_pair's_order": {"agree": 14, "disagree": 16, "too_close_to_tell": 6}}, "HSE06-D3(BJ) against r²SCAN+rVV10": {"on_each_member's_sign": {"agree": 9, "disagree": 0}, "on_each_pair's_order": {"agree": 33, "disagree": 0, "too_close_to_tell": 3}, "mean_difference": -0.101, "mean_absolute_difference_as_percent_of_the_mean_size": 10.6, "mean_absolute_difference_in_changes_between_members_as_percent_of_their_mean_size": 9.5}, "rev-vdW-DF2 against r²SCAN+rVV10": {"on_each_member's_sign": {"agree": 9, "disagree": 0}, "on_each_pair's_order": {"agree": 33, "disagree": 0, "too_close_to_tell": 3}, "mean_absolute_difference_as_percent_of_the_mean_size": 12.6, "mean_absolute_difference_in_changes_between_members_as_percent_of_their_mean_size": 14.7}, "RPBE against r²SCAN+rVV10": {"on_each_member's_sign": {"agree": 9, "disagree": 0}, "on_each_pair's_order": {"agree": 14, "disagree": 15, "too_close_to_tell": 7}, "mean_difference": -0.448, "mean_absolute_difference_as_percent_of_the_mean_size": 51.6, "mean_absolute_difference_in_changes_between_members_as_percent_of_their_mean_size": 134.9}}}, {"quantity": "the saddle's energy from the gas, in eV", "methods_and_checks": ["Plane-wave PAW DFT on slabs in VASP 6.6.1, with no zero-point terms. A learned potential proposed the structures, r²SCAN+rVV10 converged them, and any other method is a single point on those. This sort of step hasn't been checked against measurements. Where 17 saddles from the same search were set against experiments, mostly for small molecules on silicon and metals, r²SCAN+rVV10's energy from the gas was off by 0.38 eV on average (70% of their mean size), and too low in 16. These checks, and any counts of repeated searches, are from calculations in our DFT code, another code. The quickest 26 of 28 steps that were searched afresh in both codes had the same sort of outcome, though in one a search found only a part of the path. Their r²SCAN+rVV10 barriers and other energies differed by a mean 0.018 eV (under 2%), and by at most 0.05 eV but for two reaction energies (0.13 and 0.28 eV), whose searches probably found different products. The other 2 weren't compared. RPBE has no dispersion term, so can put a state that dispersion binds, as it does a large adsorbed molecule, far too high. The methods' agreement is therefore also counted without it."], "members": [{"member": "AlN(0001), with OH on three in four of the top Al atoms and H₂O on the rest; Al and OH", "note": "Its own record lists a doubt. Its path starts with one bond already parted, for which no saddle was located. Its saddle is very loose, or another motion's. In its adsorbed complex a proton is shared or has passed to a base.", "r²SCAN+rVV10": -0.5, "HSE06-D3(BJ)": -0.58, "rev-vdW-DF2": -0.44, "RPBE": 0.3}, {"member": "AlN(10-10), with one OH on each top Al and one H on each top N; Al and OH", "note": "Its own record lists a doubt. Its path starts with one bond already parted, for which no saddle was located.", "r²SCAN+rVV10": -0.09, "HSE06-D3(BJ)": -0.22, "rev-vdW-DF2": -0.05, "RPBE": 0.63}, {"member": "GaN(10-10), with one OH on each top Ga and one H on each top N; Ga and OH", "note": "Its own record lists a doubt. Its path starts with one bond already parted, for which no saddle was located.", "r²SCAN+rVV10": -0.78, "HSE06-D3(BJ)": -0.82, "rev-vdW-DF2": -0.66, "RPBE": 0.04}, {"member": "amorphous Ta₂O₅ with 4.7 OH per nm²; Ta and OH", "note": "Only a later part of the step has a saddle."}, {"member": "hydroxylated MgO(111), with 13.1 bridging OH per nm²; Mg and OH", "note": "No saddle was found, and the barrier is unknown."}, {"member": "hydroxylated bixbyite In₂O₃(111), with 3.4 bridging OH per nm²; In and OH", "note": "A path with no barrier was found."}, {"member": "hydroxylated monoclinic ZrO₂(-111), with 2.3 terminal OH, 2.3 bridging OH and 2.3 H₂O per nm²; Zr and OH", "note": "A path with no barrier was found."}, {"member": "hydroxylated monoclinic ZrO₂(001), with 7.5 bridging OH per nm²; Zr and OH", "note": "A path with no barrier was found."}, {"member": "hydroxylated rutile SnO₂(110), with 4.7 terminal OH and 4.7 bridging OH per nm²; Sn and OH", "note": "Only a later part of the step has a saddle. "}, {"member": "hydroxylated wurtzite ZnO(0001), with 5.6 bridging OH per nm²; Zn and OH", "note": "A path with no barrier was found."}, {"member": "hydroxylated wurtzite ZnO(10-10), with 3.0 terminal OH, 3.0 bridging OH and 3.0 H₂O per nm²; Zn and OH", "note": "A path with no barrier was found."}, {"member": "hydroxylated α-Al₂O₃(0001), with 5.1 terminal OH and 5.1 bridging OH per nm²; Al and OH", "note": "Its own record lists a doubt. Its path starts with one bond already parted, for which no saddle was located.", "r²SCAN+rVV10": -0.88, "HSE06-D3(BJ)": -0.91, "rev-vdW-DF2": -0.82, "RPBE": -0.18}, {"member": "hydroxylated β-Ga₂O₃(010), with 5.8 terminal OH and 5.8 bridging OH per nm²; Ga and OH", "note": "Only a later part of the step has a saddle."}], "agreement": {"margin": 0.03, "all methods but RPBE": {"on_each_member's_sign": {"agree": 4, "disagree": 0}, "on_each_pair's_order": {"agree": 6, "disagree": 0}}, "all methods": {"on_each_member's_sign": {"agree": 1, "disagree": 3}, "on_each_pair's_order": {"agree": 6, "disagree": 0}}, "HSE06-D3(BJ) against r²SCAN+rVV10": {"on_each_member's_sign": {"agree": 4, "disagree": 0}, "on_each_pair's_order": {"agree": 6, "disagree": 0}, "mean_difference": -0.07, "mean_absolute_difference_as_percent_of_the_mean_size": 12.4, "mean_absolute_difference_in_changes_between_members_as_percent_of_their_mean_size": 12.8}, "rev-vdW-DF2 against r²SCAN+rVV10": {"on_each_member's_sign": {"agree": 4, "disagree": 0}, "on_each_pair's_order": {"agree": 6, "disagree": 0}, "mean_difference": 0.07, "mean_absolute_difference_as_percent_of_the_mean_size": 12.4, "mean_absolute_difference_in_changes_between_members_as_percent_of_their_mean_size": 9.1}, "RPBE against r²SCAN+rVV10": {"on_each_member's_sign": {"agree": 1, "disagree": 3}, "on_each_pair's_order": {"agree": 6, "disagree": 0}, "mean_difference": 0.76, "mean_absolute_difference_as_percent_of_the_mean_size": 135.1, "mean_absolute_difference_in_changes_between_members_as_percent_of_their_mean_size": 16.6}}}, {"quantity": "the adsorption energy, in eV", "methods_and_checks": ["Plane-wave PAW DFT on slabs in VASP 6.6.1, with no zero-point terms. A learned potential proposed the structures, r²SCAN+rVV10 converged them, and any other method is a single point on those. This sort of step hasn't been checked against measurements. Where 17 saddles from the same search were set against experiments, mostly for small molecules on silicon and metals, r²SCAN+rVV10's energy from the gas was off by 0.38 eV on average (70% of their mean size), and too low in 16. These checks, and any counts of repeated searches, are from calculations in our DFT code, another code. The quickest 26 of 28 steps that were searched afresh in both codes had the same sort of outcome, though in one a search found only a part of the path. Their r²SCAN+rVV10 barriers and other energies differed by a mean 0.018 eV (under 2%), and by at most 0.05 eV but for two reaction energies (0.13 and 0.28 eV), whose searches probably found different products. The other 2 weren't compared. RPBE has no dispersion term, so can put a state that dispersion binds, as it does a large adsorbed molecule, far too high. The methods' agreement is therefore also counted without it."], "members": [{"member": "AlN(0001), with OH on three in four of the top Al atoms and H₂O on the rest; Al and OH", "note": "Its own record lists a doubt. Its path starts with one bond already parted, for which no saddle was located. In its adsorbed complex a proton is shared or has passed to a base.", "r²SCAN+rVV10": -0.99, "HSE06-D3(BJ)": -1.05, "rev-vdW-DF2": -0.91, "RPBE": -0.4}, {"member": "amorphous Ta₂O₅ with 4.7 OH per nm²; Ta and OH", "note": "Its own record lists a doubt. Its path starts with one bond already parted, for which no saddle was located.", "r²SCAN+rVV10": -0.45, "HSE06-D3(BJ)": -0.52, "rev-vdW-DF2": -0.4, "RPBE": 0.07}, {"member": "hydroxylated monoclinic ZrO₂(001), with 7.5 bridging OH per nm²; Zr and OH", "r²SCAN+rVV10": -0.41, "HSE06-D3(BJ)": -0.45, "rev-vdW-DF2": -0.37, "RPBE": 0.05}, {"member": "hydroxylated rutile SnO₂(110), with 4.7 terminal OH and 4.7 bridging OH per nm²; Sn and OH", "note": "Its own record lists a doubt. Its path starts with one bond already parted, for which no saddle was located. ", "r²SCAN+rVV10": -0.32, "HSE06-D3(BJ)": -0.35, "rev-vdW-DF2": -0.32, "RPBE": 0.05}, {"member": "hydroxylated β-Ga₂O₃(010), with 5.8 terminal OH and 5.8 bridging OH per nm²; Ga and OH", "note": "Its own record lists a doubt. Its path starts with one bond already parted, for which no saddle was located.", "r²SCAN+rVV10": -0.44, "HSE06-D3(BJ)": -0.4, "rev-vdW-DF2": -0.36, "RPBE": 0.23}], "agreement": {"margin": 0.03, "all methods but RPBE": {"on_each_member's_sign": {"agree": 5, "disagree": 0}, "on_each_pair's_order": {"agree": 7, "disagree": 0, "too_close_to_tell": 3}}, "all methods": {"on_each_member's_sign": {"agree": 1, "disagree": 4}, "on_each_pair's_order": {"agree": 4, "disagree": 1, "too_close_to_tell": 5}}, "HSE06-D3(BJ) against r²SCAN+rVV10": {"on_each_member's_sign": {"agree": 5, "disagree": 0}, "on_each_pair's_order": {"agree": 8, "disagree": 0, "too_close_to_tell": 2}, "mean_difference": -0.032, "mean_absolute_difference_as_percent_of_the_mean_size": 9.2, "mean_absolute_difference_in_changes_between_members_as_percent_of_their_mean_size": 18.1}, "rev-vdW-DF2 against r²SCAN+rVV10": {"on_each_member's_sign": {"agree": 5, "disagree": 0}, "on_each_pair's_order": {"agree": 7, "disagree": 0, "too_close_to_tell": 3}, "mean_difference": 0.05, "mean_absolute_difference_as_percent_of_the_mean_size": 9.6, "mean_absolute_difference_in_changes_between_members_as_percent_of_their_mean_size": 14.5}, "RPBE against r²SCAN+rVV10": {"on_each_member's_sign": {"agree": 1, "disagree": 4}, "on_each_pair's_order": {"agree": 4, "disagree": 1, "too_close_to_tell": 5}, "mean_difference": 0.522, "mean_absolute_difference_as_percent_of_the_mean_size": 100.0, "mean_absolute_difference_in_changes_between_members_as_percent_of_their_mean_size": 52.9}}}, {"quantity": "the reaction energy, in eV", "methods_and_checks": ["Plane-wave PAW DFT on slabs in VASP 6.6.1, with no zero-point terms. A learned potential proposed the structures, r²SCAN+rVV10 converged them, and any other method is a single point on those. This sort of step hasn't been checked against measurements. Where 17 saddles from the same search were set against experiments, mostly for small molecules on silicon and metals, r²SCAN+rVV10's energy from the gas was off by 0.38 eV on average (70% of their mean size), and too low in 16. These checks, and any counts of repeated searches, are from calculations in our DFT code, another code. The quickest 26 of 28 steps that were searched afresh in both codes had the same sort of outcome, though in one a search found only a part of the path. Their r²SCAN+rVV10 barriers and other energies differed by a mean 0.018 eV (under 2%), and by at most 0.05 eV but for two reaction energies (0.13 and 0.28 eV), whose searches probably found different products. The other 2 weren't compared. RPBE has no dispersion term, so can put a state that dispersion binds, as it does a large adsorbed molecule, far too high. The methods' agreement is therefore also counted without it."], "members": [{"member": "AlN(0001), with OH on three in four of the top Al atoms and H₂O on the rest; Al and OH", "note": "Its own record lists a doubt. In its adsorbed complex a proton is shared or has passed to a base.", "r²SCAN+rVV10": -0.26, "HSE06-D3(BJ)": -0.47, "rev-vdW-DF2": -0.25, "RPBE": -0.04}, {"member": "AlN(10-10), with one OH on each top Al and one H on each top N; Al and OH", "note": "Its own record lists a doubt.", "r²SCAN+rVV10": -0.16, "HSE06-D3(BJ)": -0.36, "rev-vdW-DF2": -0.17, "RPBE": -0.05}, {"member": "GaN(10-10), with one OH on each top Ga and one H on each top N; Ga and OH", "note": "Its own record lists a doubt.", "r²SCAN+rVV10": -0.7, "HSE06-D3(BJ)": -0.86, "rev-vdW-DF2": -0.66, "RPBE": -0.53}, {"member": "amorphous Ta₂O₅ with 4.7 OH per nm²; Ta and OH", "note": "Its own record lists a doubt. It's to the lowest product found, which is at another bond or site than the path. The path's own is -0.31 eV in r²SCAN+rVV10.", "r²SCAN+rVV10": -0.48, "HSE06-D3(BJ)": -0.68, "rev-vdW-DF2": -0.48, "RPBE": -0.42}, {"member": "hydroxylated MgO(111), with 13.1 bridging OH per nm²; Mg and OH", "note": "Its own record lists a doubt.", "r²SCAN+rVV10": -0.38, "HSE06-D3(BJ)": -0.67, "rev-vdW-DF2": -0.37, "RPBE": -0.29}, {"member": "hydroxylated bixbyite In₂O₃(111), with 3.4 bridging OH per nm²; In and OH", "note": "It's to the lowest product found, which is at another bond or site than the path. The path's own is -0.81 eV in r²SCAN+rVV10.", "r²SCAN+rVV10": -1.27, "HSE06-D3(BJ)": -1.47, "rev-vdW-DF2": -1.19, "RPBE": -1.04}, {"member": "hydroxylated monoclinic ZrO₂(-111), with 2.3 terminal OH, 2.3 bridging OH and 2.3 H₂O per nm²; Zr and OH", "r²SCAN+rVV10": -0.53, "HSE06-D3(BJ)": -0.73, "rev-vdW-DF2": -0.48, "RPBE": -0.54}, {"member": "hydroxylated monoclinic ZrO₂(001), with 7.5 bridging OH per nm²; Zr and OH", "note": "It's to the lowest product found, which is at another bond or site than the path. The path's own is +0.18 eV in r²SCAN+rVV10. r²SCAN+rVV10 chose that product, and in RPBE the record's other one is lower.", "r²SCAN+rVV10": 0.05, "HSE06-D3(BJ)": -0.16, "rev-vdW-DF2": 0.05}, {"member": "hydroxylated rutile SnO₂(110), with 4.7 terminal OH and 4.7 bridging OH per nm²; Sn and OH", "note": "Its own record lists a doubt. ", "r²SCAN+rVV10": -0.49, "HSE06-D3(BJ)": -0.68, "rev-vdW-DF2": -0.48, "RPBE": -0.37}, {"member": "hydroxylated wurtzite ZnO(0001), with 5.6 bridging OH per nm²; Zn and OH", "note": "Its own record lists a doubt. It's to the lowest product found, which is at another bond or site than the path. The path's own is -1.22 eV in r²SCAN+rVV10.", "r²SCAN+rVV10": -1.43, "HSE06-D3(BJ)": -1.66, "rev-vdW-DF2": -1.38, "RPBE": -1.37}, {"member": "hydroxylated wurtzite ZnO(10-10), with 3.0 terminal OH, 3.0 bridging OH and 3.0 H₂O per nm²; Zn and OH", "r²SCAN+rVV10": -1.04, "HSE06-D3(BJ)": -1.2, "rev-vdW-DF2": -0.95, "RPBE": -0.91}, {"member": "hydroxylated α-Al₂O₃(0001), with 5.1 terminal OH and 5.1 bridging OH per nm²; Al and OH", "note": "Its own record lists a doubt. It's to the lowest product found. The path's own is +0.02 eV in r²SCAN+rVV10.", "r²SCAN+rVV10": -0.34, "HSE06-D3(BJ)": -0.5, "rev-vdW-DF2": -0.33, "RPBE": -0.27}, {"member": "hydroxylated β-Ga₂O₃(010), with 5.8 terminal OH and 5.8 bridging OH per nm²; Ga and OH", "note": "Its own record lists a doubt. It's to the lowest product found. The path's own is -0.07 eV in r²SCAN+rVV10.", "r²SCAN+rVV10": -0.72, "HSE06-D3(BJ)": -0.87, "rev-vdW-DF2": -0.67, "RPBE": -0.62}]}]}